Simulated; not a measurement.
{"formula": "K2PbNpSe4", "space_group": "P2/m", "property": "relaxed structure and formation energy", "method": {"name": "r²SCAN+rVV10", "program": "dft", "known_error": "On compounds of Pa to Cm in our tests, with or without rVV10, it missed over 50 measured formation enthalpies by 0.07 to 0.08 eV per atom and 147 volumes by 2.2% on average."}, "notes": ["A learned potential took the relaxation's first steps, and DFT finished it. No distortion of lower symmetry was looked for, except any that an order of spins or orbitals brings, so the crystal may be unstable against one.", "The values with spin–orbit coupling rest on a further run, with no atom moved and the spins started along c. All the others leave it out. With Pa to Cm we haven't tested the coupling's effect on the formation energy against measurement, and it can differ much between functionals and between programs.", "The hull is built from a list of measured and predicted phases of these elements, in the same method. Most of those were relaxed by a learned potential and then loosely by DFT, which in a few left the potential's cell as it was.", "In our tests the cohesive energies of Th to Cm missed by up to 1 eV per atom.", "Without spin–orbit coupling, which lowers free atoms of Tl, Pb, Bi and Po, the cohesive energy is too high.", "A label such as K1 counts that element's sites, in the structure's order.", "The formation energy is relative to bcc K, fcc Pb, α-Np and trigonal Se.", "Our list of phases has no other structure of this formula, so none was compared.", "A partly filled 5f shell has several states in r²SCAN, and a calculation can end in one that is up to 0.1 eV per atom above the lowest, with another gap and another ranking of the magnetic orders.", "The moments on neptunium are the spins alone, without the orbital moment, which opposes the spin and is usually as large or larger. The real moments on neptunium, and their order, may be quite different, or they may vanish.", "Neptunium has no stable isotope, so this crystal is radioactive.", "r²SCAN+rVV10 can choose the wrong magnetic order, or give one to a crystal that really has none."], "caution": "Some of these results are doubtful; see the notes after them.", "values": {"formation_energy_eV_per_atom": -1.402, "energy_above_hull_meV_per_atom": 0, "cohesive_energy_eV_per_atom": 3.99, "band_gap_eV": 0.8, "gap_is_direct": false, "least_direct_gap_eV": 0.9, "density_g_per_cm3": 5.74, "volume_Å3_per_atom": 30.3, "magnetic_order": "antiferromagnetic", "kind_of_order_is_decided_in_this_method": false, "net_moment_μB_per_formula_unit": 0.0, "formation_energy_with_spin_orbit_eV_per_atom": -1.368, "band_gap_with_spin_orbit_eV": 0.76, "dimensions_of_bonding": 3, "is_polar": false, "nearest_neighbours_Å": {"Np–Se": 2.8, "Pb–Se": 3.05, "K–Se": 3.21}, "neighbours": {"K1": "6 Se (4 at 3.37 and 2 at 3.43 Å) [KSe₆ octahedron, angles 79 to 101°]", "K2": "6 Se (2 at 3.21 and 4 at 3.23 Å) [KSe₆ octahedron, angles 78 to 102°]", "Pb": "6 Se at 3.05 Å [PbSe₆ octahedron, angles 81 to 99°]", "Np": "6 Se (2 at 2.80 and 4 at 2.89 Å) [NpSe₆ octahedron, angles 84 to 96°]", "Se1": "1 Np at 2.80 Å, 2 Pb at 3.05 Å and 3 K (2 at 3.23 and 1 at 3.43 Å)", "Se2": "2 Np at 2.89 Å, 1 Pb at 3.05 Å and 3 K (1 at 3.21 and 2 at 3.37 Å)"}, "lowest_mixture_of_other_formulas": [{"formula": "K2NpSe3", "space_group": "C2/m", "share_of_atoms": 0.75, "formation_energy_eV_per_atom": -1.635, "structure_is_from": "Alexandria"}, {"formula": "PbSe", "space_group": "Fm-3m", "share_of_atoms": 0.25, "formation_energy_eV_per_atom": -0.669, "structure_is_from": "the Materials Project"}], "energy_above_that_mixture_meV_per_atom": -8}, "structure": {"cell": {"a": 7.55, "b": 4.294, "c": 7.855, "beta": 107.81}, "sites": [["K", "1a", 0, 0, 0], ["K", "1e", 0.5, 0.5, 0], ["Pb", "1f", 0, 0.5, 0.5], ["Np", "1g", 0.5, 0, 0.5], ["Se", "2m", 0.2628, 0, 0.7125], ["Se", "2n", 0.2806, 0.5, 0.2917]], "relaxed_in": "r²SCAN+rVV10", "before_relaxation": {"source": "a calculated one from the Alexandria database", "space_group": "P2/m", "cell": {"a": 7.619, "b": 4.337, "c": 7.977, "beta": 107.83}, "sites": [["K", "1a", 0, 0, 0], ["K", "1e", 0.5, 0.5, 0], ["Pb", "1f", 0, 0.5, 0.5], ["Np", "1g", 0.5, 0, 0.5], ["Se", "2m", 0.2631, 0, 0.7096], ["Se", "2n", 0.284, 0.5, 0.2961]]}}, "notes_on_the_results": {"notes": ["Through its 6 Se, Pb shares edges with 2 Pb and 4 Np. Through its 6 Se, Np shares edges with 4 Pb and 2 Np. That count leaves out K.", "The relaxed crystal is itself among the listed phases, one from Alexandria.", "The magnetic order is undecided, since the lowest states are too close to rank with confidence.", "The gap depends on the order: in r²SCAN+rVV10 and on the same k-points, another state, with a net moment of 3.0 μB per formula unit, has a gap that is 0.10 eV narrower.", "Its gap is called direct or indirect in the zone of the magnetic cell, which is twice as large as the crystal's primitive cell and folds its bands. r²SCAN puts the filled 5f levels of neptunium too high and the empty ones too low, so the real gap may be much wider than r²SCAN's.", "Spin–orbit coupling changes the gap by at most a third, and on average narrows the direct gaps by under a third of the least one, so the bands are taken not to be inverted by it."]}, "run_times": {"relaxation_and_ground_state": ["The learned potential PET-OMat, first guess at the structure, which DFT may not use (8 atoms): 18 s on 4 vCPUs (Intel Xeon).", "r²SCAN+rVV10 single point, 5 runs (8 atoms, spin-polarised): from 95 s (36 k-points) to 2.5 min (80 k-points, light settings) on 4 vCPUs (Intel Xeon), summing to 9.8 min.", "r²SCAN+rVV10 single point, 11 runs (spin-polarised): from 40 s (16 atoms, 40 k-points, light settings) to 3.3 min (16 atoms, 84 k-points) on 16 vCPUs (Intel Xeon), summing to 14 min.", "r²SCAN+rVV10 relaxation (8 atoms, 80 k-points, spin-polarised, 7 steps): 1.9 min on 16 vCPUs (Intel Xeon).", "r²SCAN+rVV10 single point with band energies, 3 runs (16 atoms, spin-polarised): from 1.9 min (30 k-points, bands at 14 k-points) to 3.2 min (84 k-points, bands at 110 k-points) on 16 vCPUs (Intel Xeon), summing to 7.3 min.", "r²SCAN+rVV10+SOC single point with band energies, 2 runs (16 atoms, 30 k-points): 5.8 min (bands at 14 k-points) and 54 min (with a search for the band edges over many further k-points) on 16 vCPUs (Intel Xeon).", "Together these used 23 vCPU-hours."]}}